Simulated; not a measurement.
{"material": "P-31c Ti₃O(10-10) on P4/mbm Nb₃Si₂(110)", "family": "joints between two conductors", "design": {"substrate": "Nb3Si2", "film": "Ti3O", "fit": 1}, "method": "One abrupt interface between two stoichiometric slabs in vacuum, at 0 K, with the film strained to the substrate. Indices are on the axes of each space group's standard setting. Each crystal was relaxed beforehand in r²SCAN+rVV10 in VASP. The learned potential PET-MAD ranked its faces and endings, and with D3 chose the arrangement, and but for magnetic metals and some other magnets set the film's thinning and inner displacements and each slab's far face, which DFT holds as they are. r²SCAN+rVV10 in our DFT code (PAW, 480 eV, dipole correction) relaxed up to 6 Å on each side of the interface, and the same atoms of each slab alone, for up to three pairs of endings. The values are those of the pair with the highest work of separation less the cost of its two cuts, which is the potential's less what the bare slabs gain in DFT.", "check_against_measurements": {"summary": "The works were compared with published values for 30 pairs. The 6 pairs of solid elements, whose values rest on estimated surface energies, were 0.27 J/m² off (root mean square), but the 24 of a metal on a carbide, nitride or boride, mostly measured as liquid drops and then raised by 28% (the median by which the solid metals' calculated surface energies exceed their liquids' measured surface tensions), were 1.3 J/m² too high on average, and their differences hardly beat predicting none (1.15 against 1.26 J/m²). The work functions of 41 faces, nearly all of elements, were 0.31 eV off, and 0.11 eV too low on average. Works between other compounds, and the distance, are unchecked. About a fifth of the library was added after this comparison: most of its magnets, ordered alloys and semimetals, every crystal of over 24 atoms, and those with Pr, Nd or a noble gas.", "properties": {"work of separation": {"bar": "missed, with an error in a change of 1.18 J/m², against a bar of 0.45 and 1.44 for predicting no change", "least_change_taken_as_resolved": "1.45 J/m²"}, "contact potential": {"bar": "missed, with an error in a change of 0.41 eV, against a bar of 0.30 and 0.82 for predicting no change", "least_change_taken_as_resolved": "0.45 eV"}}}, "warnings": ["Nothing tests how far the two crystals would react in time, or whether this interface could be grown. Other faces, endings or oxygen contents can give very different values."], "caution": "Some of these results are doubtful; see the notes after them.", "substrate": {"formula": "Nb3Si2", "space_group": "P4/mbm", "lattice_lengths_A": [6.72, 6.72, 3.497], "face": "(110)", "cells_in_the_ending": 1, "outer_planes_before_relaxing": "Si, Nb at 0.4 Å, Nb₂ at 1.2 Å, Nb at 1.9 Å", "on_the_relaxed_bare_face": "each element's outermost atom lies at a depth of 0.0 Å for Si and 1.0 Å for Nb", "bare_work_function_eV": 4.55}, "film": {"formula": "Ti3O", "space_group": "P-31c", "lattice_lengths_A": [5.127, 5.127, 9.462], "face": "(10-10)", "cells_in_the_ending": 1, "outer_planes_before_relaxing": "Ti₄O, Ti₄O₂ at 1.5 Å, Ti₄O at 3.0 Å", "on_the_relaxed_bare_face": "each element's outermost atom lies at a depth of 0.0 Å for O and 0.0 Å for Ti", "note": "The lattice lengths are the unstrained crystal's, and the bare levels the strained film's.", "bare_work_function_eV": 3.29}, "fit": "2 cells of Ti₃O(10-10) on 3 of Nb₃Si₂(110), with [0001] along [1-10], in 99.7 Å² and 186 atoms; the film is strained by +2.3% and +0.4% in the plane and −0.9% along its normal", "values": {"work_of_separation_J_per_m2": 4.05, "shortest_distance_across_A": 2.15, "contact_potential_eV": -1.26}, "standard_errors": {}, "definitions": {"work_of_separation_J_per_m2": "The energy to part the interface into two relaxed slabs, with the film still strained.", "shortest_distance_across_A": "The shortest distance between an atom of the substrate and one of the film.", "contact_potential_eV": "The film's work function less the substrate's, on the bare faces that join."}, "search": ["the learned potential PET-MAD, with D3's dispersion, relaxed 30 placings of 3 pairs of endings, and has a work of separation of 4.51 J/m² for this one", "Nb₃Si₂ ends, before relaxing and in one cell of its face, in Si, Nb at 0.4 Å, Nb₂ at 1.2 Å, Nb at 1.9 Å", "Ti₃O ends, before relaxing and in one cell of its face, in Ti₄O, Ti₄O₂ at 1.5 Å, Ti₄O at 3.0 Å"], "other_endings": ["in the same DFT with Nb₃Si₂ ending in Nb₂Si₂, Si at 1.2 Å, Nb at 1.6 Å, Nb₂ at 2.4 Å, which ranks 0.64 J/m² behind: contact potential −1.19 eV and work of separation 3.40 J/m², with a bare work function of 4.49 eV for Nb₃Si₂ and O–Nb nearest across (its joined cell's furthest atom, of Ti, moved 1.21 Å; less sure, for a rearranged joined cell and the start of a reaction or of mixing)", "in the same DFT with Nb₃Si₂ ending in NbSi, Si at 1.2 Å, Nb at 1.6 Å, Nb₂ at 2.4 Å (the cut goes through a plane of Nb₂Si₂, and leaves it partly filled, with NbSi), which ranks 0.76 J/m² behind: contact potential −1.22 eV and work of separation 3.34 J/m², with a bare work function of 4.52 eV for Nb₃Si₂ and Ti–Si nearest across (its joined cell's furthest atom, of Ti, moved 1.61 Å; less sure, for a rearranged joined cell and the start of a reaction or of mixing)"], "bonding": "shortest distance across 2.15 Å (O–Nb, the film's atom first); contacts within 1.17 times their covalent radii and 0.7 Å of both atoms' shortest: O–Nb 2.0 per nm² at 2.15 Å, Ti–Si 13.0 per nm² at 2.41–3.00 Å, Ti–Nb 14.0 per nm² at 2.61–3.36 Å", "structure": {"cell_A": [[0.0, 9.503, 0.0], [-10.492, 0.0, 0.0], [0.0, 0.0, 40.32]], "symbols": "Nb Nb Si Si Si Nb Nb Nb Nb Si Nb Nb Si Si Si Nb Nb Nb Nb Si Nb Nb Si Si Si Nb Nb Nb Nb Si Nb Nb Si Si Si Nb Nb Nb Nb Si Nb Nb Si Si Si Nb Nb Nb Nb Si Nb Nb Si Si Si Nb Nb Nb Nb Si Nb Nb Si Si Si Nb Nb Nb Nb Si Nb Nb Si Si Si Nb Nb Nb Nb Si Nb Nb Si Si Si Nb Nb Nb Nb Si Ti Ti O Ti Ti Ti Ti O O Ti Ti Ti Ti O Ti Ti Ti Ti O Ti Ti Ti Ti O O Ti Ti Ti Ti O Ti Ti Ti Ti O Ti Ti Ti Ti O O Ti Ti Ti Ti O Ti Ti Ti Ti O Ti Ti Ti Ti O O Ti Ti Ti Ti O Ti Ti Ti Ti O Ti Ti Ti Ti O O Ti Ti Ti Ti O Ti Ti Ti Ti O Ti Ti Ti Ti O O Ti Ti Ti Ti O Ti Ti", "substrate_atoms": 90, "positions_from_the_learned_potential_A": [[-5.25, 4.08, 7.6], [-5.25, 0.67, 7.6], [-7.0, 5.94, 7.21], [-6.99, 8.32, 7.21], [-7.0, 2.38, 8.42], [-5.25, 7.13, 8.91], [-7.0, 0.0, 9.68], [-7.0, 4.75, 9.68], [-5.25, 2.38, 10.46], [-7.0, 7.13, 10.85], [-5.25, 8.76, 12.05], [-5.25, 5.5, 12.05], [-6.99, 1.17, 12.05], [-6.99, 3.58, 12.05], [-6.99, 7.13, 13.26], [-5.25, 2.38, 13.68], [-6.99, 4.75, 14.43], [-6.99, 0.0, 14.43], [-5.25, 7.13, 15.19], [-7.0, 2.38, 15.56], [-5.25, 4.02, 16.73], [-5.25, 0.76, 16.72], [-6.98, 5.94, 16.84], [-6.98, 8.34, 16.89], [-7.04, 2.39, 17.9], [-5.27, 7.14, 18.57], [-7.09, 0.05, 19.32], [-7.0, 4.81, 19.22], [-5.24, 2.34, 19.53], [-7.35, 7.09, 20.54], [-1.75, 4.08, 7.6], [-1.75, 0.67, 7.6], [-3.5, 5.94, 7.21], [-3.5, 8.32, 7.21], [-3.5, 2.38, 8.42], [-1.75, 7.13, 8.91], [-3.5, 0.0, 9.68], [-3.5, 4.75, 9.68], [-1.75, 2.38, 10.46], [-3.5, 7.13, 10.85], [-1.75, 8.76, 12.05], [-1.75, 5.5, 12.05], [-3.5, 1.17, 12.05], [-3.5, 3.58, 12.05], [-3.5, 7.13, 13.26], [-1.75, 2.38, 13.68], [-3.5, 4.75, 14.43], [-3.5, 0.0, 14.43], [-1.76, 7.12, 15.17], [-3.5, 2.37, 15.56], [-1.74, 4.01, 16.74], [-1.74, 0.71, 16.69], [-3.51, 5.94, 16.86], [-3.53, 8.32, 16.82], [-3.41, 2.38, 17.9], [-1.71, 7.15, 18.39], [-3.49, 0.03, 19.14], [-3.51, 4.71, 19.2], [-1.73, 2.02, 19.8], [-3.36, 7.4, 20.45], [-8.74, 4.08, 7.6], [-8.74, 0.67, 7.6], [-0.0, 5.94, 7.21], [-10.49, 8.32, 7.21], [-0.0, 2.38, 8.42], [-8.74, 7.13, 8.91], [-0.0, 0.0, 9.68], [-0.0, 4.75, 9.68], [-8.74, 2.38, 10.46], [-0.0, 7.13, 10.85], [-8.74, 8.76, 12.05], [-8.74, 5.5, 12.05], [0.0, 1.17, 12.05], [0.0, 3.58, 12.05], [0.0, 7.13, 13.26], [-8.74, 2.38, 13.68], [0.0, 4.75, 14.43], [0.0, 0.0, 14.43], [-8.73, 7.15, 15.17], [-10.49, 2.37, 15.58], [-8.75, 4.03, 16.7], [-8.73, 0.74, 16.77], [-10.49, 5.94, 16.77], [-10.49, 8.33, 16.8], [-10.48, 2.31, 17.95], [-8.77, 7.12, 18.37], [-10.35, 9.46, 19.18], [-0.05, 4.68, 19.02], [-8.69, 2.66, 19.78], [-1.65, 5.79, 20.64], [-4.22, 1.2, 33.1], [-0.88, 3.65, 33.1], [-2.55, 7.18, 33.11], [-0.98, 8.34, 33.09], [-4.13, 6.01, 33.09], [-3.49, 8.46, 31.79], [-1.62, 5.89, 31.79], [-5.17, 2.43, 31.79], [-5.17, 7.18, 31.77], [-1.66, 1.17, 31.7], [-3.44, 3.67, 31.7], [-4.3, 1.2, 30.27], [-0.8, 3.65, 30.27], [-2.55, 2.43, 30.26], [-0.73, 8.43, 30.26], [-4.36, 5.92, 30.27], [-1.75, 1.15, 28.81], [-3.35, 3.7, 28.81], [-10.42, 7.18, 28.81], [-3.42, 8.43, 28.81], [-1.67, 5.93, 28.81], [-0.81, 8.44, 27.38], [-4.29, 5.92, 27.39], [-2.55, 2.43, 27.36], [-2.55, 7.18, 27.37], [-4.29, 1.17, 27.35], [-0.81, 3.69, 27.35], [-1.65, 1.16, 25.95], [-3.41, 3.68, 25.89], [-5.18, 2.43, 25.9], [-3.34, 8.45, 25.91], [-1.73, 5.93, 25.93], [-4.4, 1.13, 24.46], [-0.75, 3.71, 24.54], [-2.58, 7.17, 24.46], [-0.78, 8.4, 24.36], [-4.34, 5.94, 24.44], [-3.41, 8.36, 23.01], [-1.63, 5.97, 23.13], [-10.45, 2.41, 23.1], [-10.43, 7.19, 22.81], [-1.7, 1.16, 23.1], [-3.5, 3.75, 22.93], [-4.06, 1.33, 21.66], [-0.82, 3.67, 21.72], [-2.44, 2.49, 21.78], [-1.08, 8.43, 21.4], [-4.83, 5.74, 21.43], [-9.47, 1.2, 33.1], [-6.13, 3.65, 33.1], [-7.8, 7.18, 33.11], [-6.22, 8.34, 33.09], [-9.38, 6.01, 33.09], [-8.74, 8.46, 31.79], [-6.87, 5.89, 31.79], [-10.42, 2.43, 31.79], [-10.42, 7.18, 31.77], [-6.91, 1.17, 31.7], [-8.68, 3.67, 31.7], [-9.55, 1.2, 30.27], [-6.05, 3.65, 30.27], [-7.79, 2.43, 30.26], [-5.98, 8.43, 30.26], [-9.61, 5.92, 30.27], [-6.99, 1.15, 28.81], [-8.59, 3.7, 28.81], [-5.17, 7.18, 28.81], [-8.67, 8.43, 28.81], [-6.92, 5.93, 28.81], [-6.05, 8.44, 27.38], [-9.54, 5.92, 27.39], [-7.8, 2.43, 27.36], [-7.79, 7.18, 27.37], [-9.54, 1.17, 27.35], [-6.06, 3.69, 27.35], [-6.92, 1.17, 25.92], [-8.69, 3.68, 25.93], [-10.41, 2.41, 25.94], [-8.6, 8.42, 25.87], [-7.02, 5.91, 25.89], [-9.59, 1.1, 24.5], [-5.99, 3.7, 24.45], [-7.81, 7.19, 24.36], [-6.08, 8.4, 24.41], [-9.55, 5.95, 24.37], [-8.69, 8.33, 22.76], [-7.01, 5.94, 22.94], [-5.19, 2.41, 23.01], [-5.2, 7.15, 23.01], [-6.92, 1.07, 22.95], [-8.74, 3.68, 23.05], [-9.61, 1.11, 21.71], [-6.35, 3.45, 21.64], [-7.99, 2.32, 21.79], [-5.6, 8.53, 21.46], [-9.54, 5.88, 21.34]], "relaxed_positions_A": [[-5.25, 4.08, 7.6], [-5.25, 0.67, 7.6], [-7.0, 5.94, 7.21], [-6.99, 8.32, 7.21], [-7.0, 2.38, 8.42], [-5.25, 7.13, 8.91], [-7.0, 0.0, 9.68], [-7.0, 4.75, 9.68], [-5.25, 2.38, 10.46], [-7.0, 7.13, 10.85], [-5.25, 8.76, 12.05], [-5.25, 5.5, 12.05], [-6.99, 1.17, 12.05], [-6.99, 3.58, 12.05], [-6.99, 7.13, 13.26], [-5.25, 2.38, 13.68], [-6.99, 4.75, 14.43], [-6.99, 0.0, 14.43], [-5.25, 7.13, 15.18], [-7.0, 2.38, 15.57], [-5.25, 4.02, 16.74], [-5.24, 0.75, 16.73], [-6.99, 5.94, 16.83], [-6.98, 8.35, 16.88], [-7.03, 2.38, 17.94], [-5.26, 7.14, 18.53], [-7.05, 0.04, 19.35], [-7.03, 4.81, 19.24], [-5.24, 2.36, 19.6], [-7.34, 7.1, 20.57], [-1.75, 4.08, 7.6], [-1.75, 0.67, 7.6], [-3.5, 5.94, 7.21], [-3.5, 8.32, 7.21], [-3.5, 2.38, 8.42], [-1.75, 7.13, 8.91], [-3.5, 0.0, 9.68], [-3.5, 4.75, 9.68], [-1.75, 2.38, 10.46], [-3.5, 7.13, 10.85], [-1.75, 8.76, 12.05], [-1.75, 5.5, 12.05], [-3.5, 1.17, 12.05], [-3.5, 3.58, 12.05], [-3.5, 7.13, 13.26], [-1.75, 2.38, 13.68], [-3.5, 4.75, 14.43], [-3.5, 0.0, 14.43], [-1.75, 7.12, 15.17], [-3.5, 2.38, 15.57], [-1.74, 4.0, 16.75], [-1.74, 0.72, 16.71], [-3.5, 5.92, 16.87], [-3.51, 8.32, 16.81], [-3.44, 2.39, 17.93], [-1.72, 7.14, 18.42], [-3.48, 0.03, 19.15], [-3.54, 4.72, 19.25], [-1.77, 2.03, 19.83], [-3.4, 7.4, 20.46], [-8.74, 4.08, 7.6], [-8.74, 0.67, 7.6], [-0.0, 5.94, 7.21], [-10.49, 8.32, 7.21], [-0.0, 2.38, 8.42], [-8.74, 7.13, 8.91], [-0.0, 0.0, 9.68], [-0.0, 4.75, 9.68], [-8.74, 2.38, 10.46], [-0.0, 7.13, 10.85], [-8.74, 8.76, 12.05], [-8.74, 5.5, 12.05], [0.0, 1.17, 12.05], [0.0, 3.58, 12.05], [0.0, 7.13, 13.26], [-8.74, 2.38, 13.68], [0.0, 4.75, 14.43], [0.0, 0.0, 14.43], [-8.74, 7.16, 15.17], [-10.49, 2.37, 15.59], [-8.75, 4.03, 16.71], [-8.73, 0.76, 16.78], [-10.49, 5.94, 16.79], [-10.49, 8.35, 16.83], [-10.49, 2.33, 18.0], [-8.75, 7.13, 18.39], [-10.36, 9.5, 19.23], [-0.04, 4.69, 19.07], [-8.67, 2.67, 19.81], [-1.66, 5.78, 20.69], [-4.22, 1.19, 33.16], [-0.88, 3.64, 33.15], [-2.55, 7.17, 33.17], [-0.97, 8.33, 33.14], [-4.13, 6.0, 33.14], [-3.48, 8.45, 31.85], [-1.62, 5.88, 31.84], [-5.17, 2.41, 31.84], [-5.17, 7.17, 31.83], [-1.66, 1.16, 31.75], [-3.43, 3.66, 31.76], [-4.3, 1.19, 30.32], [-0.8, 3.64, 30.32], [-2.54, 2.42, 30.31], [-0.73, 8.42, 30.32], [-4.36, 5.91, 30.32], [-1.74, 1.14, 28.86], [-3.34, 3.69, 28.86], [-10.41, 7.17, 28.87], [-3.42, 8.42, 28.87], [-1.67, 5.92, 28.87], [-0.8, 8.43, 27.43], [-4.29, 5.91, 27.44], [-2.55, 2.42, 27.41], [-2.54, 7.17, 27.42], [-4.29, 1.16, 27.4], [-0.81, 3.68, 27.4], [-1.64, 1.15, 26.0], [-3.41, 3.65, 25.93], [-5.17, 2.41, 25.95], [-3.34, 8.45, 25.95], [-1.74, 5.92, 25.97], [-4.4, 1.12, 24.51], [-0.74, 3.69, 24.58], [-2.59, 7.17, 24.51], [-0.79, 8.39, 24.37], [-4.33, 5.92, 24.48], [-3.4, 8.35, 23.03], [-1.65, 5.94, 23.17], [-10.46, 2.4, 23.13], [-10.41, 7.17, 22.85], [-1.71, 1.15, 23.14], [-3.49, 3.73, 22.95], [-4.09, 1.29, 21.72], [-0.79, 3.67, 21.75], [-2.42, 2.46, 21.82], [-1.09, 8.38, 21.44], [-4.82, 5.75, 21.5], [-9.47, 1.19, 33.16], [-6.12, 3.64, 33.15], [-7.8, 7.17, 33.17], [-6.22, 8.33, 33.14], [-9.37, 6.0, 33.14], [-8.73, 8.45, 31.85], [-6.86, 5.88, 31.84], [-10.42, 2.41, 31.84], [-10.42, 7.17, 31.83], [-6.9, 1.16, 31.75], [-8.68, 3.66, 31.76], [-9.54, 1.19, 30.32], [-6.04, 3.64, 30.32], [-7.79, 2.42, 30.31], [-5.98, 8.42, 30.32], [-9.6, 5.91, 30.32], [-6.99, 1.14, 28.86], [-8.59, 3.69, 28.86], [-5.17, 7.17, 28.87], [-8.67, 8.42, 28.87], [-6.91, 5.92, 28.87], [-6.05, 8.43, 27.43], [-9.53, 5.91, 27.44], [-7.79, 2.42, 27.41], [-7.79, 7.17, 27.42], [-9.53, 1.16, 27.4], [-6.05, 3.68, 27.4], [-6.92, 1.16, 25.97], [-8.69, 3.66, 25.98], [-10.41, 2.4, 25.99], [-8.6, 8.41, 25.91], [-7.02, 5.9, 25.94], [-9.61, 1.1, 24.55], [-5.99, 3.69, 24.51], [-7.81, 7.17, 24.41], [-6.09, 8.4, 24.44], [-9.56, 5.94, 24.41], [-8.67, 8.32, 22.8], [-7.01, 5.91, 22.97], [-5.21, 2.4, 23.07], [-5.21, 7.14, 23.06], [-6.95, 1.08, 22.97], [-8.74, 3.68, 23.07], [-9.64, 1.08, 21.76], [-6.32, 3.47, 21.69], [-8.0, 2.32, 21.82], [-5.61, 8.52, 21.52], [-9.56, 5.86, 21.4]], "largest_force_eV_per_A": 0.072}, "notes_on_the_results": {"warnings": ["The joined cell has rearranged, moving an atom of Si in Nb₃Si₂ by 2.2 Å, and another search could end elsewhere.", "Alone, the slab of Nb₃Si₂ has rearranged, moving an atom of Si by 2.5 Å, much as in the joined cell. Its bare levels are that slab's, and the work is measured against it."]}, "run_times": ["structure search with the learned potential PET-MAD and D3 (186 atoms): 436 s on 16 vCPUs (AMD EPYC).", "r²SCAN+rVV10 relaxation of a slab in our DFT code, 7 runs (90 to 186 atoms): 72 to 883 s each on 16 vCPUs (AMD EPYC, Intel Xeon).", "r²SCAN+rVV10 single point of a slab in our DFT code, 3 runs (186 atoms): 260 to 394 s each on 60 vCPUs (Intel Xeon).", "r²SCAN+rVV10 single point of a slab in our DFT code, 4 runs (90 to 96 atoms): 55 to 148 s each on 16 vCPUs (AMD EPYC)."]}